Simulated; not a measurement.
{"formula": "EuDyCuS3", "space_group": "Pnma", "property": "orbital make-up of the electronic states", "method": {"name": "r²SCAN, with Löwdin's projections of the states", "program": "our DFT code", "known_error": "In our tests on 61 crystals, our DFT code and VASP agreed within 0.05 eV on a centre and 1 point on a share nine times in ten, but another choice of orbitals often changes a share by 10 to 60% of itself, and typically moves a centre by 0.1 eV, or by 0.3 for an early metal's d and 0.7 for a metal's p."}, "notes": ["Our DFT code projects the states on free atoms' orbitals, made orthogonal by Löwdin's method, and our own script averages over energy, so counts and shares are approximate.", "A shell's centre is the mean energy of the middle 80% of its filled states, over all its element's atoms, and its marks are the means around their 10% and 90% points. Its count includes its share of the bonds, so a formally empty shell has one too.", "The shares of the highest filled and the lowest empty state are means over any states that are degenerate with them. Those within 0.3 eV can differ, since a flatter band nearby can outweigh that state.", "The rest of the states lies in shells that aren't named, such as most elements' outer s, or in no orbital, as between the atoms. Most metals' empty p shells aren't projected on, so their neighbours' counts and shares take in part of that weight.", "The d shells of Eu and Dy are wide enough to take in part of the neighbours' states, so their weight in the filled states can be too high.", "These states are calculated without spin–orbit coupling, which would split Eu 4f.", "The remaining notes are on the crystal's structure and ground state.", "Dy is calculated as trivalent, with its 4f electrons held in the core, so their moment and levels are left out. Its PAW file is pslibrary's, regenerated with an added f projector that was set by agreement with VASP.", "r²SCAN can make the volume of a compound of divalent Eu 5% too small.", "r²SCAN puts europium's filled 4f states too high, so the real gap may be much wider than r²SCAN's.", "r²SCAN can choose the wrong magnetic order, or give one to a crystal that really has none."], "caution": "The crystal's structure or ground state is in some doubt; see the notes after the results.", "structure": {"cell": {"a": 10.229, "b": 3.897, "c": 12.779}, "sites": [["Eu", "4c", 0.2202, 0.25, 0.0005], ["Dy", "4c", 0.4802, 0.25, 0.7596], ["Cu", "4c", 0.2684, 0.25, 0.275], ["S", "4c", 0.0975, 0.25, 0.3933], ["S", "4c", 0.2351, 0.25, 0.6708], ["S", "4c", 0.4511, 0.25, 0.3826]], "relaxed_in": "r²SCAN", "starting_structure": "a calculated one from the Materials Project"}, "values": {"filled_shells": {"Eu 5d": {"electrons_per_atom": 1.4, "centre_eV": null, "lower_mark_eV": null, "upper_mark_eV": -2.2}, "Eu 4f": {"electrons_per_atom": 6.9, "centre_eV": -0.07, "lower_mark_eV": -0.2, "upper_mark_eV": 0.0}, "Dy 5d": {"electrons_per_atom": 2.0, "centre_eV": null, "lower_mark_eV": null, "upper_mark_eV": -2.2}, "Cu 3d": {"electrons_per_atom": 9.7, "centre_eV": -3.24, "lower_mark_eV": -4.9, "upper_mark_eV": -2.0}, "S 3p": {"electrons_per_atom": 4.7, "centre_eV": -4.29, "lower_mark_eV": -5.9, "upper_mark_eV": -2.2}}, "shares_within_0.3_eV_of_the_valence_band_top_percent": {"Eu 4f": 97, "S 3p": 1, "Dy 5d": 1, "Eu 5d": 1}, "shares_within_0.3_eV_of_the_conduction_band_bottom_percent": {"Dy 5d": 36, "Eu 5d": 26, "Eu 4f": 20, "S 3p": 8, "Cu 3d": 5, "the rest": 5}, "shares_of_the_highest_filled_state_percent": {"Eu 4f": 95, "S 3p": 3, "Cu 3d": 1, "Dy 5d": 1}, "shares_of_the_lowest_empty_state_percent": {"Eu 4f": 39, "Dy 5d": 25, "Eu 5d": 19, "S 3p": 7, "Cu 3d": 6, "the rest": 4}}, "ground_state": {"method": "r²SCAN", "program": "our DFT code", "energy_above_hull_meV_per_atom": 0, "magnetic_order_without_the_4f_moments_of_Dy": "antiferromagnetic", "kind_of_order_is_decided_in_this_method": false}, "notes_on_the_results": {"notes": ["Part of Eu 5d lies far down, among the s bands, which pull its lower mark down to −14.0 eV, and can pull its centre too, which comes out at −5.86 eV, so neither is given as a value.", "Part of Dy 5d lies far down, among the s bands, which pull its lower mark down to −13.1 eV, and can pull its centre too, which comes out at −5.15 eV, so neither is given as a value.", "Energies are from the valence-band top, and states are counted down to −12 eV, or −17 for Eu 5d, Dy 5d and S 3p. A shell may have gaps between its marks, so its centre is a mean and needn't be a level. Weight in a distant band can pull a mark far out, and the centre too.", "The remaining notes are on the crystal's structure and ground state.", "The magnetic order is undecided, since the lowest states are too close to rank with confidence."]}, "run_times": {"this_property": ["Our DFT code, r²SCAN single point with density of states (24 atoms, 72 k-points, 420-point k-mesh for the density of states, spin-polarised): 5.2 min on 16 vCPUs (AMD EPYC)."]}}